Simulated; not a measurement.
{"material": "amorphous HfO₂", "defect": "Se in place of O", "method": "These results are calculated by density functional theory, in the hybrid HSE06 unless a key names another functional. The film is modelled by 6 periodic cells, with no surface, which were chosen from 12 for a low energy and a wide gap. First the learned potential PET-MAD-S 1.6 quenched them from the melt at about 70 K/ps, with springs to keep hot anions from pairing. r²SCAN then aged each by keeping whichever of over 100 local disturbances lowered it, and r²SCAN+rVV10 relaxed it to zero stress. Plain r²SCAN then relaxed its atoms once more. Each site is a random O atom of a cell. The film only relaxes about the defect, and isn't melted or annealed with it, so an impurity that was there during growth may be bonded otherwise. Our plane-wave PAW DFT code relaxed each charge at fixed volume and spin, first in r²SCAN (500 eV) from distorted starts and from the neighbouring charges' structures, and then in HSE06 (450 eV) from the best of those, at Γ. Spin–orbit coupling and zero-point motion are left out. Charged cells have Kumagai and Oba's correction, and vertical levels that of Gake et al., both in our own code, with the film's dielectric constants from perturbation theory in r²SCAN, at Γ in one to three of its cells.", "known_error": "In our tests, mostly on vacancies, H and main-group guests in oxides and nitrides, a site's thermodynamic level in HSE06 moved by 0.05 eV in VASP at the same structures (root mean square), by 0.2 in a cell four times as large, and by 0.2 with 60% more starts, which moved a mean of six sites by 0.1. Most hardly moved, and a few by 1 eV or more. Those starts moved HSE06's vertical levels by 0.4 eV, and formation energies in both HSE06 and r²SCAN by 0.2, apart from two sites in Si₃N₄. Where we compared them, HSE06's gaps of such cells lay from about 1.5 eV under measured ones (SiO₂ and AlN) to about 1 over (Nb₂O₅), so whether a level near an edge is in a real film's gap isn't settled.", "check_against_measurements": "In HSE06, eleven vertical levels in amorphous oxides were 0.9 eV from measured absorption, photoemission and detrapping energies (root mean square), which misses our bar of 0.6, though an absorption also has the attraction that these leave out. The error in a change was 1.2 eV, against 2.1 for predicting none. HSE06's thermodynamic levels in two silicate glasses failed against redox potentials in melts: under 80% of pairs were in order, and changes were worse than predicting none. A melt compensates each charge and these cells don't, and the errors follow the defect's charge, by about 1 eV for each unit.", "definitions": "A level is the Fermi level at which two relaxed charges are equal in energy, whatever barrier lies between them. A vertical level keeps the atoms of its first charge, and has no attraction between electron and hole. Each method's edges are its own highest filled and lowest empty levels of the same cell with nothing added. They can be tail states, and they and the film's own traps can lie on the miscoordinated atoms that a fast quench leaves. U is the level at which a charge gains an electron less that at which it loses one. It is given only at sites where every carrier is on or beside the defect, so its mean needn't be the difference of the mean levels. A carrier counts as spread if under about half of it lies in a sphere of 15 atoms' volume. So small a cell can't hold a shallow, hydrogen-like state. A state with no unpaired electron is spin-restricted. Each method has its own state of each charge, which is the lowest that it found, except that one with a spread carrier has to be 0.7 eV lower to count, and one with a carrier trapped elsewhere 0.5 eV. Charges that weren't tried can be lower, as the film itself can trap further carriers. A bond is any contact within 0.45 Å of the covalent radii's sum that no third atom bridges at over 80°. Formation energies have the Fermi level at the method's own valence edge, and exchange atoms with trigonal Se and O₂ molecules. They leave out what the glass itself gained, where undoing the defect shows a gain. An atom's spin or share is that in its Voronoi cell.", "charges_tried": ["+2", "+1", "0", "−1"], "site": "4 of 6", "place_angstrom": [5.38, 7.78, 9.98], "bonds_of_the_O_that_was_there_in_r2scan": "Hf at 2.14, Hf at 2.15, Hf at 2.22, Hf at 2.27 Å", "the_host_cells_atoms_by_number_of_bonds_in_r2scan": {"Hf": {"5": 1, "6": 12, "7": 23}, "O": {"2": 1, "3": 48, "4": 23}}, "structure_before_relaxing_made_from_the_r2scan_host": {"lattice_angstrom": [[10.731, 0.354, -0.204], [0.352, 11.184, -0.263], [-0.196, -0.263, 11.079]], "positions_angstrom": {"Hf1": [8.15, 4.39, 10.36], "Hf2": [6.52, 8.17, 0.96], "Hf3": [5.05, 9.75, 4.28], "Hf4": [5.68, 4.62, 1.51], "Hf5": [9.13, 2.59, 6.93], "Hf6": [9.93, 0.0, 9.22], "Hf7": [9.82, 0.9, 3.98], "Hf8": [9.76, 9.43, 1.29], "Hf9": [4.0, 7.22, 2.78], "Hf10": [4.37, 0.43, 7.4], "Hf11": [1.1, 4.89, 3.71], "Hf12": [6.21, 9.71, 9.57], "Hf13": [2.88, 9.16, 7.96], "Hf14": [6.88, 1.65, 9.15], "Hf15": [8.8, 4.62, 2.67], "Hf16": [0.75, 5.02, 8.54], "Hf17": [2.84, 2.95, 1.49], "Hf18": [4.22, 3.53, 9.6], "Hf19": [8.93, 1.56, 1.19], "Hf20": [5.09, 0.73, 1.25], "Hf21": [7.72, 10.66, 6.11], "Hf22": [0.79, 6.07, 0.69], "Hf23": [3.02, 6.62, 5.92], "Hf24": [1.5, 8.84, 3.81], "Hf25": [3.48, 6.77, 10.52], "Hf26": [1.32, 0.41, 6.57], "Hf27": [8.81, 7.66, 9.38], "Hf28": [3.44, 3.35, 5.3], "Hf29": [8.58, 8.11, 4.08], "Hf30": [6.67, 1.88, 3.67], "Hf31": [6.2, 4.93, 4.94], "Hf32": [9.03, 5.56, 6.01], "Hf33": [1.25, 0.03, 1.23], "Hf34": [10.7, 8.42, 6.75], "Hf35": [1.67, 1.64, 9.66], "Hf36": [5.88, 6.75, 8.15], "O37": [5.63, 9.95, 0.49], "O38": [5.1, 6.67, 1.01], "O39": [7.47, 6.11, 9.5], "O40": [10.81, 1.42, 2.28], "O41": [2.19, 3.48, 8.79], "O42": [7.95, 0.95, 5.09], "O43": [9.07, 11.05, 2.36], "O44": [10.54, 1.93, 5.62], "O45": [8.76, 2.49, 3.21], "O46": [7.03, 6.04, 6.59], "O47": [2.13, 6.72, 3.82], "O48": [0.91, 9.97, 7.49], "O49": [4.83, 2.74, 2.04], "O50": [7.5, 5.55, 1.09], "O51": [7.88, 6.13, 4.14], "O52": [3.53, 10.28, 5.97], "O53": [2.49, 0.38, 8.3], "O54": [5.5, 0.1, 5.78], "O55": [1.67, 4.58, 1.75], "O56": [1.22, 2.21, 0.44], "O57": [6.34, -0.13, 8.14], "O58": [2.55, 7.16, 1.2], "O59": [5.06, 2.26, 8.2], "O60": [8.18, 8.28, 2.1], "O61": [4.12, 7.58, 7.42], "O62": [6.98, 1.55, 1.65], "O63": [10.22, 4.3, 7.11], "O64": [2.44, 3.2, 3.6], "O65": [2.91, 1.73, 6.24], "O66": [9.73, 9.28, 8.5], "O67": [1.78, 5.71, 10.11], "O68": [10.23, 11.03, 0.0], "O69": [3.05, 0.75, 1.72], "O70": [9.72, 6.76, 7.74], "O71": [7.91, 3.78, 5.74], "O72": [10.1, 5.19, 10.02], "O73": [3.5, 1.85, 10.62], "O74": [8.49, 0.78, 7.7], "O75": [9.36, 9.54, 5.64], "O76": [4.84, 5.41, 3.28], "O77": [4.58, 10.01, 8.48], "O78": [1.73, 8.3, 5.84], "O79": [1.09, 10.66, 4.57], "O80": [3.34, 9.27, 3.18], "O81": [6.86, 3.97, 3.11], "O82": [3.91, 4.5, 0.41], "O83": [5.89, 0.49, 10.49], "O84": [5.64, 8.46, 2.71], "O85": [1.08, 9.51, 1.84], "O86": [5.39, 2.95, 4.89], "O87": [10.1, 4.61, 4.29], "O88": [6.19, 3.38, 10.49], "O89": [7.15, 8.39, 8.21], "O90": [10.33, 7.99, -0.09], "O91": [2.65, 8.36, 9.71], "O92": [4.42, 7.64, 4.81], "O93": [6.98, 9.12, 4.89], "O94": [10.78, 1.75, 8.21], "O95": [1.06, -0.29, 10.27], "O96": [4.49, 5.06, 6.08], "O97": [8.91, 12.51, 9.95], "O98": [8.02, 9.16, -0.31], "O99": [4.52, 5.47, 9.13], "O100": [-0.42, 8.39, 3.39], "O101": [1.52, 6.6, 7.56], "O102": [5.43, 0.21, 3.24], "O103": [2.0, 4.79, 5.6], "O104": [8.94, 3.34, 11.97], "O105": [10.29, 6.02, 2.15], "O106": [8.04, 3.32, 8.59], "O107": [10.03, 7.14, 5.25], "Se108": [5.38, 7.78, 9.98]}}, "gap_in_hse06_ev": 5.55, "gap_in_r2scan_ev": 4.42, "levels": [{"charges": "+2/+1", "above_valence_edge_in_hse06_ev": 2.88, "below_conduction_edge_in_hse06_ev": 2.67, "above_valence_edge_in_r2scan_ev": 1.89}, {"charges": "+1/0", "above_valence_edge_in_hse06_ev": 1.92, "below_conduction_edge_in_hse06_ev": 3.63, "above_valence_edge_in_r2scan_ev": 1.34}, {"charges": "0/−1", "above_valence_edge_in_hse06_ev": 4.84, "below_conduction_edge_in_hse06_ev": 0.71, "above_valence_edge_in_r2scan_ev": 4.01, "notes_on_hse06": ["Here a carrier lies mainly on the film's atoms beyond the defect's first neighbours at charge −1, in a trap that the film has anyway or that the defect made."]}, {"charges": "+2/0", "above_valence_edge_in_hse06_ev": 2.4, "below_conduction_edge_in_hse06_ev": 3.15, "above_valence_edge_in_r2scan_ev": 1.61}], "vertical_levels": [{"from_charge": "+2", "to_charge": "+1", "above_valence_edge_in_hse06_ev": 4.8, "below_conduction_edge_in_hse06_ev": 0.75}, {"from_charge": "+1", "to_charge": "+2", "above_valence_edge_in_hse06_ev": 0.47, "below_conduction_edge_in_hse06_ev": 5.08}, {"from_charge": "+1", "to_charge": "0", "above_valence_edge_in_hse06_ev": 3.26, "below_conduction_edge_in_hse06_ev": 2.29}, {"from_charge": "0", "to_charge": "+1", "above_valence_edge_in_hse06_ev": 0.67, "below_conduction_edge_in_hse06_ev": 4.88}], "u_by_charge_in_hse06_ev": {"+1": -0.96}, "states_in_hse06": [{"charge": "+2", "unpaired_electrons": 0, "carriers": "on or beside the defect", "lowest_of_the_charges_tried_at_fermi_levels": "below 2.40 eV", "formation_energy_in_r2scan_ev": 0.69, "correction_included_in_hse06_ev": 0.68, "bonds_of_the_added_Se": "O at 1.84, Hf at 2.77, Hf at 3.10, Hf at 3.18 Å", "new_bonds_between_anions": ["O91–Se108 at 1.84 Å"], "unpaired_electrons_tried_in_either_method": [0, 2], "starts": {"HSE06": 1, "r²SCAN": 20}, "largest_force_ev_per_angstrom": 0.015, "relaxed_positions_of_atoms_that_moved_over_0.15_angstrom": {"Hf2": [6.86, 7.65, 0.83], "Hf3": [5.4, 9.87, 3.8], "Hf4": [5.7, 4.53, 1.39], "Hf12": [6.14, 9.58, 9.41], "Hf13": [2.86, 8.99, 7.76], "Hf20": [5.04, 1.03, 1.07], "Hf23": [3.1, 6.5, 5.86], "Hf25": [3.53, 6.62, 10.6], "Hf30": [6.72, 2.0, 3.6], "Hf31": [6.01, 5.13, 4.82], "O37": [5.6, 7.97, -1.07], "O38": [5.14, 6.5, 0.97], "O52": [3.29, 10.26, 6.22], "O53": [2.55, 0.72, 8.32], "O54": [5.41, -0.04, 5.66], "O60": [8.33, 8.24, 2.07], "O62": [6.97, 1.73, 1.54], "O65": [2.94, 1.62, 6.09], "O69": [3.06, 0.89, 1.88], "O76": [4.67, 5.2, 3.09], "O80": [3.57, 9.1, 3.45], "O83": [5.94, 0.26, 10.5], "O84": [5.76, 8.41, 2.36], "O85": [1.16, 9.6, 1.95], "O91": [2.84, 8.46, 9.84], "O92": [4.79, 6.99, 4.73], "O93": [7.1, 9.16, 4.65], "O96": [4.46, 4.9, 6.19], "O98": [7.85, 9.11, -0.33], "O101": [1.59, 6.75, 7.68], "O102": [5.54, 0.23, 2.95], "Se108": [3.57, 9.37, 11.27]}}, {"charge": "+1", "unpaired_electrons": 1, "carriers": "on or beside the defect", "formation_energy_in_r2scan_ev": 2.58, "correction_included_in_hse06_ev": 0.26, "bonds_of_the_added_Se": "Hf at 2.78, Hf at 2.90, Hf at 2.90, Hf at 3.11 Å", "atoms_with_most_spin": [{"atom": "Se108", "spin": 0.71}], "unpaired_electrons_tried_in_either_method": [1], "starts": {"HSE06": 1, "r²SCAN": 23}, "largest_force_ev_per_angstrom": 0.025, "relaxed_positions_of_atoms_that_moved_over_0.15_angstrom": {"Hf2": [6.76, 7.73, 0.94], "Hf3": [5.23, 9.9, 4.12], "Hf13": [2.93, 9.15, 7.76], "Hf20": [5.04, 0.96, 1.19], "Hf26": [1.2, 0.51, 6.65], "Hf31": [5.95, 5.17, 4.82], "O37": [5.6, 8.01, -1.09], "O42": [8.09, 1.04, 5.13], "O50": [7.46, 5.73, 1.1], "O52": [3.91, 10.1, 5.86], "O54": [5.66, 0.32, 5.65], "O69": [2.97, 0.98, 1.94], "O76": [4.62, 5.22, 3.09], "O78": [1.86, 8.3, 5.92], "O80": [3.47, 9.11, 3.36], "O83": [5.98, 0.29, 10.57], "O84": [5.73, 8.38, 2.57], "O85": [1.13, 9.62, 1.98], "O86": [5.33, 3.04, 4.77], "O91": [2.6, 8.28, 9.47], "O92": [4.72, 6.99, 4.74], "O96": [4.41, 4.89, 6.19], "O98": [7.87, 9.08, -0.25], "Se108": [3.89, 9.47, 11.53]}}, {"charge": "0", "unpaired_electrons": 0, "lowest_of_the_charges_tried_at_fermi_levels": "above 2.40 eV and below 4.84 eV", "formation_energy_in_r2scan_ev": 3.92, "bonds_of_the_added_Se": "Hf at 2.60, Hf at 2.83, Hf at 2.86, Hf at 3.09, Hf at 3.10 Å", "unpaired_electrons_tried_in_either_method": [0], "starts": {"HSE06": 1, "r²SCAN": 18}, "largest_force_ev_per_angstrom": 0.027, "relaxed_positions_of_atoms_that_moved_over_0.15_angstrom": {"Hf2": [6.77, 7.76, 0.91], "Hf3": [5.48, 9.88, 3.67], "Hf4": [5.68, 4.58, 1.37], "Hf8": [9.95, 9.5, 1.37], "Hf12": [6.13, 9.58, 9.47], "Hf13": [2.87, 9.0, 7.82], "Hf20": [5.1, 1.01, 1.1], "Hf23": [3.05, 6.46, 5.91], "Hf24": [1.66, 8.92, 3.93], "Hf29": [8.75, 8.09, 4.04], "Hf30": [6.76, 2.09, 3.61], "Hf31": [5.98, 5.18, 4.83], "Hf33": [1.38, 0.14, 1.27], "O37": [5.59, 7.92, -1.19], "O50": [7.52, 5.73, 1.03], "O52": [3.25, 10.31, 6.2], "O53": [2.57, 0.7, 8.33], "O54": [5.39, -0.15, 5.66], "O60": [8.36, 8.32, 2.06], "O62": [7.04, 1.74, 1.54], "O69": [3.05, 0.98, 1.93], "O76": [4.62, 5.17, 3.08], "O80": [3.63, 9.06, 3.55], "O81": [6.87, 4.14, 3.06], "O83": [5.99, 0.31, 10.49], "O84": [5.91, 8.07, 2.73], "O85": [1.28, 9.62, 1.97], "O91": [2.56, 8.28, 9.61], "O92": [4.74, 6.89, 4.78], "O93": [7.18, 9.23, 4.6], "O96": [4.44, 4.87, 6.24], "O98": [7.86, 9.07, -0.35], "O100": [-0.25, 8.42, 3.45], "O102": [5.64, 0.41, 3.09], "Se108": [4.5, 9.45, 11.77]}}, {"charge": "−1", "unpaired_electrons": 1, "carriers": "some trapped elsewhere in the film", "lowest_of_the_charges_tried_at_fermi_levels": "above 4.84 eV", "formation_energy_in_r2scan_ev": 7.93, "correction_included_in_hse06_ev": -0.1, "bonds_of_the_added_Se": "Hf at 2.60, Hf at 2.85, Hf at 2.85, Hf at 3.06, Hf at 3.15 Å", "atoms_with_most_spin": [{"atom": "Hf14", "spin": 0.28, "from_the_added_atom_angstrom": 5.3, "bonds": "O at 2.07, O at 2.10, O at 2.12, O at 2.12, O at 2.13, O at 2.29, O at 2.62 Å"}, {"atom": "Hf5", "spin": 0.19, "from_the_added_atom_angstrom": 8.2, "bonds": "O at 2.04, O at 2.06, O at 2.10, O at 2.11, O at 2.16, O at 2.44, O at 2.51 Å"}], "other_minima": [{"uncorrected_energy_over_this_in_hse06_ev": 0.13, "unpaired_electrons": 1}, {"uncorrected_energy_over_this_in_hse06_ev": 0.53, "unpaired_electrons": 1, "carriers": "on or beside the defect"}], "unpaired_electrons_tried_in_either_method": [1], "starts": {"HSE06": 4, "r²SCAN": 19}, "largest_force_ev_per_angstrom": 0.042, "relaxed_positions_of_atoms_that_moved_over_0.15_angstrom": {"Hf2": [6.77, 7.79, 0.94], "Hf3": [5.48, 9.92, 3.67], "Hf5": [8.95, 2.53, 6.87], "Hf7": [9.9, 1.03, 4.0], "Hf8": [9.95, 9.52, 1.41], "Hf12": [6.15, 9.59, 9.47], "Hf13": [2.88, 9.02, 7.83], "Hf14": [6.94, 1.52, 8.99], "Hf20": [5.13, 1.04, 1.07], "Hf23": [3.05, 6.45, 5.93], "Hf24": [1.67, 8.95, 3.97], "Hf26": [1.28, 0.47, 6.75], "Hf29": [8.75, 8.12, 4.08], "Hf30": [6.78, 2.12, 3.61], "Hf31": [5.99, 5.16, 4.85], "Hf33": [1.4, 0.15, 1.28], "O37": [5.57, 7.93, -1.18], "O50": [7.52, 5.77, 1.05], "O52": [3.25, 10.33, 6.2], "O53": [2.58, 0.68, 8.35], "O54": [5.37, -0.11, 5.65], "O57": [6.3, -0.27, 8.05], "O60": [8.35, 8.37, 2.09], "O62": [7.05, 1.77, 1.53], "O69": [3.06, 0.99, 1.94], "O74": [8.62, 0.58, 7.74], "O75": [9.33, 9.46, 5.76], "O76": [4.61, 5.18, 3.09], "O80": [3.63, 9.08, 3.57], "O81": [6.86, 4.16, 3.05], "O83": [5.99, 0.32, 10.46], "O84": [5.91, 8.08, 2.76], "O85": [1.29, 9.64, 2.01], "O91": [2.56, 8.27, 9.61], "O92": [4.74, 6.89, 4.8], "O93": [7.2, 9.31, 4.59], "O96": [4.44, 4.85, 6.24], "O98": [7.87, 9.05, -0.33], "O100": [-0.24, 8.45, 3.49], "O102": [5.67, 0.44, 3.08], "Se108": [4.51, 9.48, 11.79]}}]}